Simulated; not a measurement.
{"formula": "Ti3CoAu", "space_group": "Cmcm", "property": "relaxed structure and formation energy", "method": {"name": "r²SCAN", "program": "our DFT code", "known_error": "On magnetic metals in our tests, it missed measured formation enthalpies by 0.08 eV per atom and volumes by 2% on average. Its competing phases and elements may have used any of our builds. Put on one zero, their energies agreed within 0.13 meV per atom in nine of ten, but about one magnetic run in fifty ended in another state."}, "notes": ["A learned potential took the relaxation's first steps, and DFT finished it. No distortion of lower symmetry was looked for, except any that an order of spins or orbitals brings, so the crystal may be unstable against one.", "The values with spin–orbit coupling rest on a further run, with no atom moved and the spins started along c. All the others leave it out. In our tests on six compounds, our DFT code and VASP differed by 0.01 eV per atom on average in the coupling's effect on the formation energy.", "The hull is built from a list of measured and predicted phases of these elements, in the same method. Most of those were relaxed by a learned potential and then loosely by DFT, which in a few left the potential's cell as it was.", "In our tests the cohesive energies of 22 transition metals missed by 0.4 eV per atom on average, and a compound carries its elements' errors in proportion.", "The states at the Fermi level are averaged over about 0.1 eV.", "A label such as Ti1 counts that element's sites, in the structure's order.", "The formation energy is relative to ω-Ti (lower in r²SCAN than its usual form), ferromagnetic fcc Co (lower in r²SCAN than its usual form) and fcc Au.", "Our list of phases has no other structure of this formula, so none was compared.", "r²SCAN puts the magnetic metals Cr, Fe and Co too low in energy beside many of their compounds, so one that has been made can seem unstable, most of all where that element is among its competing phases. In our tests, the formation energies of CoSb, Co₂P, Zr₂Co, HfCo₂, FeGe, FeSi and Cr₃Si lay about 0.1 to 0.2 eV per atom above measured ones, but those of Pt's alloys with Cr or Fe (CrPt₃, FePt, FePt₃ and Fe₃Pt) lay about as far below.", "r²SCAN can give a metal moments that are too large, or that the real one lacks, and can choose the wrong order."], "values": {"formation_energy_eV_per_atom": -0.322, "energy_above_hull_meV_per_atom": 92, "cohesive_energy_eV_per_atom": 4.76, "band_gap_eV": 0.0, "states_at_fermi_level_per_eV_per_atom": 0.7, "unenhanced_sommerfeld_coefficient_mJ_per_K2_per_mol_of_atoms": 1.65, "density_g_per_cm3": 8.55, "volume_Å3_per_atom": 15.52, "magnetic_order": "ferrimagnetic", "kind_of_order_is_decided_in_this_method": true, "net_moment_μB_per_formula_unit": 1.32, "formation_energy_with_spin_orbit_eV_per_atom": -0.343, "band_gap_with_spin_orbit_eV": 0.0, "states_at_fermi_level_with_spin_orbit_per_eV_per_atom": 0.7, "dimensions_of_bonding": 3, "is_polar": false, "nearest_neighbours_Å": {"Ti–Co": 2.51, "Ti–Ti": 2.77, "Ti–Au": 2.86}, "neighbours": {"Ti1": "6 Ti (2 at 2.77, 2 at 2.91 and 2 at 2.95 Å) and 6 Au (2 at 2.86 and 4 at 2.92 Å) [cuboctahedron]", "Ti2": "4 Co (2 at 2.52 and 2 at 2.62 Å), 2 Au at 2.86 Å and 7 Ti (4 at 2.92, 2 at 2.95 and 1 at 3.08 Å)", "Ti3": "4 Co (2 at 2.51 and 2 at 2.66 Å), 2 Au at 2.86 Å and 7 Ti (2 at 2.91, 4 at 2.92 and 1 at 3.08 Å)", "Co": "8 Ti at 2.51 to 2.66 Å and 4 Co at 2.93 Å [distorted cuboctahedron]", "Au": "10 Ti (6 at 2.86 and 4 at 2.92 Å) and 2 Au at 2.91 Å [cuboctahedron]"}, "shortest_distances_of_other_pairs_Å": {"Co–Au": 3.62}, "lowest_mixture_of_other_formulas": [{"formula": "Ti3Au", "space_group": "Pm-3n", "share_of_atoms": 0.4, "formation_energy_eV_per_atom": -0.387, "structure_is_from": "the Materials Project"}, {"formula": "TiCo", "space_group": "Pm-3m", "share_of_atoms": 0.4, "formation_energy_eV_per_atom": -0.408, "structure_is_from": "the Materials Project"}, {"formula": "TiAu", "space_group": "Pmma", "share_of_atoms": 0.2, "formation_energy_eV_per_atom": -0.478, "structure_is_from": "the Materials Project"}], "energy_above_that_mixture_meV_per_atom": 92}, "structure": {"cell": {"a": 4.157, "b": 18.216, "c": 4.1}, "sites": [["Ti", "4c", 0, 0.0513, 0.25], ["Ti", "4c", 0, 0.6661, 0.25], ["Ti", "4c", 0, 0.8352, 0.25], ["Co", "4c", 0, 0.2444, 0.25], ["Au", "4c", 0, 0.4433, 0.25]], "relaxed_in": "r²SCAN", "before_relaxation": {"source": "a calculated one from the Alexandria database", "space_group": "Cmcm", "cell": {"a": 4.08, "b": 18.803, "c": 4.017}, "sites": [["Ti", "4c", 0, 0.0513, 0.25], ["Ti", "4c", 0, 0.6671, 0.25], ["Ti", "4c", 0, 0.8345, 0.25], ["Co", "4c", 0, 0.2447, 0.25], ["Au", "4c", 0, 0.4439, 0.25]]}}, "run_times": {"relaxation_and_ground_state": ["The learned potential PET-OMat, first guess at the structure, which DFT may not use (10 atoms): 7 s on 4 vCPUs (Intel Xeon).", "Our DFT code, r²SCAN single point, 11 runs (10 atoms): from 12 s (60 k-points, spin-polarised) to 42 s (200 k-points, spin-polarised, light settings) on 4 vCPUs (AMD EPYC), summing to 5.2 min.", "Our DFT code, r²SCAN single point, 18 runs (spin-polarised): from 17 s (20 atoms, 100 k-points, light settings) to 1.9 min (20 atoms, 144 k-points, light settings) on 16 vCPUs, summing to 9.8 min.", "Our DFT code, r²SCAN relaxation, 3 runs (spin-polarised): from 19 s to 38 s (both of those: 10 atoms, 270 k-points, 6 steps) on 16 vCPUs, summing to 93 s.", "Our DFT code, r²SCAN single point with band energies (10 atoms, 576 k-points, bands at 254 k-points, spin-polarised): 35 s on 16 vCPUs (AMD EPYC).", "Our DFT code, r²SCAN single point with density of states (10 atoms, 189 k-points, 1,512-point k-mesh for the density of states, spin-polarised): 22 s on 16 vCPUs (AMD EPYC).", "Our DFT code, r²SCAN+SOC single point with density of states (10 atoms, 189 k-points, 1,512-point k-mesh for the density of states): 53 s on 16 vCPUs (AMD EPYC).", "Together these used 3.9 vCPU-hours."]}}